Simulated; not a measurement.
{"formula": "Na2Al2O(BO3)2", "space_group": "Cc", "property": "relaxed structure and formation energy", "method": {"name": "r²SCAN", "program": "dft", "known_error": "On oxides and halides in our tests, it missed measured formation enthalpies by 0.07 eV per atom and volumes by 1% on average. Its competing phases and elements may have used any of our builds. Put on one zero, their energies agreed within 0.13 meV per atom in nine of ten, but about one magnetic run in fifty ended in another state."}, "notes": ["A learned potential took the relaxation's first steps, and DFT finished it. No distortion of lower symmetry was looked for, except any that an order of spins or orbitals brings, so the crystal may be unstable against one.", "The hull is built from a list of measured and predicted phases of these elements, in the same method. Most of those were relaxed by a learned potential and then loosely by DFT, which in a few left the potential's cell as it was.", "A label such as Na1 counts that element's sites, in the structure's order.", "The formation energy is relative to bcc Na, fcc Al, α-rhombohedral B and O₂ molecules.", "The gap in r²SCAN is typically 20 to 30% too narrow, by our tests."], "structure": {"cell": {"a": 4.797, "b": 8.293, "c": 15.072, "beta": 90.76}, "sites": [["Na", "4a", 0, 0.0069, 0], ["Na", "4a", 0.0242, 0.0079, 0.2491], ["Al", "4a", 0.0011, 0.3162, 0.3598], ["Al", "4a", 0.4711, 0.1555, 0.6385], ["B", "4a", 0.0269, 0.3498, 0.8942], ["B", "4a", 0.4838, 0.1909, 0.1034], ["O", "4a", 0.1546, 0.4979, 0.8863], ["O", "4a", 0.19, 0.2197, 0.9172], ["O", "4a", 0.2453, 0.1614, 0.3791], ["O", "4a", 0.2579, 0.2927, 0.5798], ["O", "4a", 0.3285, 0.3284, 0.1171], ["O", "4a", 0.3621, 0.0425, 0.1137], ["O", "4a", 0.4064, 0.1927, 0.749]], "relaxed_in": "r²SCAN", "before_relaxation": {"source": "a calculated one from the Alexandria database", "space_group": "Cc", "cell": {"a": 4.863, "b": 8.415, "c": 15.464, "beta": 90.45}, "sites": [["Na", "4a", 0, 0.0093, 0], ["Na", "4a", 0.0342, 0.0116, 0.2489], ["Al", "4a", 0.0013, 0.3199, 0.3593], ["Al", "4a", 0.4798, 0.1551, 0.6393], ["B", "4a", 0.0212, 0.347, 0.8938], ["B", "4a", 0.4907, 0.1883, 0.1046], ["O", "4a", 0.1452, 0.4951, 0.8894], ["O", "4a", 0.1844, 0.2163, 0.9118], ["O", "4a", 0.2408, 0.1654, 0.3804], ["O", "4a", 0.2665, 0.2954, 0.5855], ["O", "4a", 0.3329, 0.3243, 0.1149], ["O", "4a", 0.3698, 0.0404, 0.1132], ["O", "4a", 0.4253, 0.1855, 0.7491]]}}, "values": {"formation_energy_eV_per_atom": -2.778, "energy_above_hull_meV_per_atom": 7, "cohesive_energy_eV_per_atom": 5.98, "band_gap_eV": 5.23, "gap_is_direct": false, "least_direct_gap_eV": 5.41, "density_g_per_cm3": 2.59, "volume_Å3_per_atom": 11.53, "magnetic_order": "none", "dimensions_of_bonding": 3, "is_polar": true, "nearest_neighbours_Å": {"B–O": 1.37, "Al–O": 1.73, "Na–O": 2.35}, "neighbours": {"Na1": "8 O (6 at 2.35 to 2.59 and 2 at 3.02 to 3.07 Å) [4 more O at 3.51 to 3.60 Å]", "Na2": "6 O at 2.48 to 2.74 Å [2 more O at 3.25 to 3.28 Å]", "Al1 and Al2": "4 O at 1.73 to 1.76 Å [AlO₄ tetrahedron, angles 105 to 115°]", "B1 and B2": "3 O at 1.37 to 1.38 Å", "O1 and O4": "1 B at 1.37 to 1.38 Å, 1 Al at 1.75 to 1.76 Å (B–O–Al 119 to 128°) and 2 Na (1 at 2.37 and 1 at 2.74 to 3.02 Å)", "O2": "1 B at 1.37 Å, 1 Al at 1.76 Å (B–O–Al 119°) and 1 Na at 2.35 Å", "O3, O5 and O6": "1 B at 1.37 to 1.38 Å, 1 Al at 1.75 to 1.76 Å (B–O–Al 128 to 137°) and 2 Na at 2.44 to 2.65 Å", "O7": "2 Al at 1.73 Å (151° apart) and 2 Na at 2.48 and 2.55 Å"}, "shortest_distances_of_other_pairs_Å": {"Na–B": 3.05, "Na–Al": 3.05, "Al–Al": 3.34, "Na–Na": 3.75}, "lowest_mixture_of_other_formulas": [{"formula": "Na3AlB4O9", "space_group": "P2_1/m", "share_of_atoms": 0.654, "formation_energy_eV_per_atom": -2.624, "structure_is_by_analogy": true}, {"formula": "Al2O3", "space_group": "R-3c", "share_of_atoms": 0.192, "formation_energy_eV_per_atom": -3.308, "structure_is_from": "the Materials Project"}, {"formula": "NaAlO2", "space_group": "Pna2_1", "share_of_atoms": 0.154, "formation_energy_eV_per_atom": -2.814, "structure_is_from": "the Materials Project"}], "energy_above_that_mixture_meV_per_atom": 7}, "measured": ["Measured on Na2Al2B2O7 (trigonal, P-31c): density 2.532 g/cm³ (powder, calculated from X-ray cell, X-ray Rietveld refinement).", "Measured on Na2Al2B2O7 (P-31c): volume 11.78 Å³/atom (diffraction)."], "notes_on_the_results": {"notes": ["Through its 8 O, Na1 shares edges with 2 Na, 2 Al and 2 B, and corners with 4 Na, 4 Al and 4 B. Through its 6 O, Na2 shares edges with 2 Na and 2 Al, and corners with 2 Na (Na–O–Na 145°), 4 Al and 4 B. Through its 4 O, each Al shares edges with 2 Na, and corners with 4 Na, 1 Al (Al–O–Al 151°) and 3 B. Through its 3 O, each B shares an edge with 1 Na, and corners with 4 Na and 3 Al.", "Another structure of this formula, a measured one (COD 1100047) in space group P-31c, lies 4 meV per atom above the crystal, which counts as a tie, and its volume is about 2% larger.", "No moments survive from a start with parallel spins.", "The band gap is indirect, from a point near k = (0.3, 1, 0.38) to Γ. The least direct gap lies at Γ. Here k is in the reciprocal axes of the conventional cell."]}, "run_times": {"relaxation_and_ground_state": ["The learned potential PET-MAD, first guess at the structure, which DFT may not use (26 atoms): 17 s on 4 vCPUs (Intel Xeon).", "r²SCAN single point (26 atoms, 32 k-points, spin-polarised): 43 s on 4 vCPUs (Intel Xeon).", "r²SCAN single point (26 atoms, 144 k-points): 27 s on 16 vCPUs (Intel Xeon).", "r²SCAN relaxation (26 atoms, 32 k-points, 5 steps): 10 s on 16 vCPUs (Intel Xeon).", "r²SCAN single point with band energies (26 atoms, 32 k-points, bands at 61 k-points): 24 s on 16 vCPUs (Intel Xeon).", "r²SCAN single point with band energies (26 atoms, 32 k-points, bands at 15 k-points): 31 s on 4 vCPUs (Intel Xeon).", "Together these used 22 vCPU-minutes."]}}